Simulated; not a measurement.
{"formula": "PbTi3O7", "space_group": "P2_1/m", "property": "point defect", "of": {"defect": "Al on Ti's site", "site": ["Ti", "2e", 0.6942, 0.25, 0.5653]}, "method": {"name": "HSE06 supercell at one k-point, with the atoms held where r²SCAN left them after a search in PBEsol, and corrected for its size", "program": "VASP 6.6.1, with our DFT code for the band gap and the permittivities, and pydefect 0.10.1 for the correction", "known_error": "Only two deep acceptors' levels were checked, which were 0.06 and 0.13 eV deeper than measured."}, "notes": ["Only the nearest neighbours are listed, so longer bonds may be left out.", "In such a compound of Pb and Ti, HSE06's gap may be too wide as well as too narrow, and the levels' depths err with it.", "The remaining notes are on the crystal's structure and ground state.", "The gap in r²SCAN is typically 20 to 30% too narrow, by our tests."], "caution": "Some of these results are doubtful; see the notes after them.", "structure": {"cell": {"a": 6.608, "b": 3.805, "c": 10.756, "beta": 98.2}, "sites": [["Pb", "2e", 0.0043, 0.25, 0.1503], ["Ti", "2e", 0.2537, 0.25, 0.6553], ["Ti", "2e", 0.5516, 0.25, 0.8986], ["Ti", "2e", 0.6942, 0.25, 0.5653], ["O", "2e", 0.2505, 0.25, 0.8237], ["O", "2e", 0.3556, 0.25, 0.4788], ["O", "2e", 0.4739, 0.25, 0.0732], ["O", "2e", 0.566, 0.25, 0.7143], ["O", "2e", 0.7444, 0.25, 0.383], ["O", "2e", 0.8324, 0.25, 0.9443], ["O", "2e", 0.9552, 0.25, 0.6291]], "relaxed_in": "r²SCAN", "starting_structure": "a calculated one from the Materials Project"}, "values": {"host_band_gap_eV": 3.31, "stable_charges": null, "transition_levels": [{"charges": "0/-1", "above_valence_band_eV": null, "below_conduction_band_eV": null}]}, "ground_state": {"method": "r²SCAN", "program": "our DFT code", "energy_above_hull_meV_per_atom": 0, "magnetic_order": "none"}, "notes_on_the_results": {"notes": ["Charges from +1 to −1 were calculated, in a supercell of 88 atoms whose images lie 10.1 Å apart. There, at one mean-value k-point, away from Γ, VASP relaxed ten defect structures with PBEsol, and then, with r²SCAN, the best at each charge that the defect held. A relaxation stops, often at its first step in the second functional, once it is predicted to gain under 4 meV more in the first or 8 meV in the second, and that gain is counted. One that runs out of steps may have up to 50 meV left. The size correction (after Kumagai and Oba) uses a static permittivity of 32 to 65 by axis. Of three sites it is on the one that is lowest at a charge of −1, by 0.11 and 0.12 eV in PBEsol. Its other charges were started only there, and on another site its levels may differ.", "VASP then ran HSE06 on two of the defect's structures and on the perfect cell, with the atoms held. Those are the states that were stable in r²SCAN or might become so, and the hybrid hasn't tested any other charge. The valence-band top is the perfect cell's highest level, moved by r²SCAN's step from its k-point to the true top, and the gap of 3.3 eV is HSE06's by our DFT code. These values leave out spin–orbit coupling, which hardly changes the ground state's gap.", "The study in r²SCAN has these doubts. A hole traps itself beside it by 0.45 eV, and in the perfect crystal by 0.41 eV, so the defect hardly binds it, and the energy and levels at a charge of 0 aren't counted. The hybrid ran only on its structures, so a level beside a charge of 0 isn't settled here either.", "As the Fermi level rises through the gap, the defect's charge seems to go from 0 to −1. (0/−1) isn't settled, and came out 0.37 eV above the valence-band top and 2.95 eV below the conduction-band bottom. No positive state was found to be stable in the gap (but no starting structure put a second hole into the first one's distortion).", "Counting from the valence-band top, the study from r²SCAN's energies, in the same gap, has (0/−1) at 0.45 eV. That study's energy at a charge of 0 isn't plain r²SCAN's, whose self-interaction tends to spread a carrier. The trapped hole's energy is taken from its orbital, as calculated in the same structure without that carrier. Not all of that study's levels are settled.", "At a charge of −1, it has 6 O at 1.84 to 2.07 Å, where Ti had 5 O at 1.76 to 2.03 Å. At a charge of 0, with one unpaired electron and 69% of the atoms' spin on one Pb and three O, it has 6 O at 1.83 to 2.08 Å, where Ti had 5 O at 1.76 to 2.03 Å.", "At a charge of 0, HSE06 leaves a force of 0.8 eV/Å, net of any in the perfect cell, on an atom, so that state might gain up to some tenths of an eV by relaxing. With self-interaction taken out, the study in r²SCAN traps a hole 0.45 eV from the valence-band top, at a charge of 0. Methods can differ by half an eV or more on such a carrier, even on one structure."]}, "run_times": {"this_property": ["Our DFT code, r²SCAN single point (22 atoms, 36 k-points): 9 s on 4 vCPUs (AMD EPYC).", "Our DFT code, HSE06 single point with band energies (22 atoms, 36 k-points, bands at 5 k-points): 2.2 min on 16 vCPUs (AMD EPYC).", "Our DFT code, r²SCAN single point with band energies (22 atoms, 80 k-points, bands at 4 k-points): 13 s on 4 vCPUs (AMD EPYC).", "Our DFT code, r²SCAN DFPT Γ-point phonons, permittivity and Born charges with their ground state (22 atoms, 60 k-points, further k-points of its own for the field's response): 64 s on 16 vCPUs (AMD EPYC).", "pydefect, finite-size charge corrections, 20 runs: 2 to 5 s each on 4 vCPUs (AMD EPYC), summing to 61 s.", "Its runs, timed or not, include those on the perfect crystal, and the semilocal search for the defect's structures."]}}